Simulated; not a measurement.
{"formula": "Ba2ZrTe2S2", "space_group": "I4/mmm", "property": "band gap under pressure", "method": {"name": "r²SCAN+rVV10, from cells of slightly less and more volume with the shape and atoms relaxed, at 0 K", "program": "dft", "known_error": "In our tests of r²SCAN on nine mostly stiff crystals without moments, the gap's dE/d ln V was on average 1.0 eV from the measured one and its dE/dP 7 meV per GPa, though a soft crystal's error per GPa can be many times that."}, "notes": ["The remaining notes are on the crystal's structure and ground state.", "With spin–orbit coupling a gap in r²SCAN+rVV10 is usually too narrow, so it needn't be nearer the real one than the gap without."], "caution": "Some of these results are doubtful; see the notes after them.", "structure": {"cell": {"a": 5.026, "c": 17.404}, "sites": [["Ba", "4e", 0, 0, 0.3692], ["Zr", "2a", 0, 0, 0], ["Te", "4e", 0, 0, 0.1684], ["S", "4c", 0, 0.5, 0]], "relaxed_in": "r²SCAN+rVV10", "starting_structure": "a guess, made by putting other elements into another crystal's structure, and relaxing or resizing it with learned potentials"}, "values": {"gap_slope_with_pressure_meV_per_GPa": -52.5, "gap_slope_with_log_volume_eV": 2.62, "least_direct_gap_slope_with_log_volume_eV": 2.62, "hydrostatic_bulk_modulus_GPa": 49.9}, "ground_state": {"method": "r²SCAN+rVV10", "program": "dft", "energy_above_hull_meV_per_atom": 0, "band_gap_eV": 0.23, "band_gap_with_spin_orbit_eV": 0.0, "magnetic_order": "none"}, "notes_on_the_results": {"notes": ["With 1% less and more volume (steps of 0.01 in ln V), and the shape and atoms relaxed, the pressure changes by +0.51 and −0.49 GPa, which is a bulk modulus of 49.9 GPa. Each 1% of volume changes a by 0.27% and c by 0.47%.", "The r²SCAN+rVV10 gap changes by −28 meV when squeezed and by +25 meV when stretched, so dE/d ln V is 2.62 eV and dE/dP is −52.5 meV per GPa.", "The gap stays direct, so the least direct gap has nearly the same slope.", "Spin–orbit coupling closes the gap in r²SCAN+rVV10, so these values, which leave it out, may be far off.", "The remaining notes are on the crystal's structure and ground state.", "In r²SCAN+rVV10, a gap as narrow as this crystal's is often half the real one, or less."]}, "run_times": {"this_property": ["r²SCAN+rVV10 relaxation in a fixed cell, 5 runs (7 atoms, 243 k-points): from 7 s (1 step) to 13 s (4 steps) on 16 vCPUs (AMD EPYC), summing to 48 s.", "r²SCAN+rVV10 single point with band energies, 3 runs (7 atoms, 100 k-points, bands at 60 k-points): 16 to 17 s each on 4 vCPUs (AMD EPYC), summing to 49 s.", "Together these used 16 vCPU-minutes."]}}